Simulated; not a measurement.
{"formula": "NbMnB4", "space_group": "P6/mmm", "property": "electric field gradients and quadrupole couplings", "method": {"name": "r²SCAN", "program": "dft", "known_error": "In our tests on 74 crystals, none a known magnet or with a U, 83 quadrupole couplings lay typically 10% from the measured ones, but small ones can be far off, and in four salts with nearly degenerate d orbitals Fe's Mössbauer splittings were mostly 1.6 to 3 times too large."}, "notes": ["The gradients are for atoms at rest. Vzz is the tensor's principal value of largest size. A coupling is the size of eQVzz/h, for the isotope's tabulated quadrupole moment Q (Stone, IAEA, INDC(NDS)-0833, 2021).", "The gradients are those of the magnetic state, whose order, uneven filling of the orbitals or slight distortion can give a site a gradient or an asymmetry that the structure's symmetry forbids. Where it makes a site's atoms differ, the largest is given. An NQR line leaves out the hyperfine field of that order, which would split it.", "The remaining notes are on the crystal's structure and ground state.", "r²SCAN can give a metal moments that are too large, or that the real one lacks, and can choose the wrong order."], "caution": "Some of these results are doubtful; see the notes after them.", "structure": {"cell": {"a": 3.038, "c": 6.442}, "sites": [["Nb", "1a", 0, 0, 0], ["Mn", "1b", 0, 0, 0.5], ["B", "4h", "1/3", "2/3", 0.2634]], "relaxed_in": "r²SCAN", "starting_structure": "a calculated one from the Open Quantum Materials Database"}, "values": {"sites": {"Nb": {"Vzz_1e21_V_per_m2": 4.75, "asymmetry": 0.0, "isotope": "93Nb", "quadrupole_coupling_size_MHz": 36.7, "highest_NQR_line_MHz": 6.12}, "Mn": {"Vzz_1e21_V_per_m2": 2.15, "asymmetry": 0.0, "isotope": "55Mn", "quadrupole_coupling_size_MHz": 17.1, "highest_NQR_line_MHz": 5.14}, "B": {"Vzz_1e21_V_per_m2": 0.64, "asymmetry": 0.0, "Vzz_axis": "along c", "isotope": "11B", "quadrupole_coupling_size_MHz": 0.631, "highest_NQR_line_MHz": 0.316}}}, "ground_state": {"method": "r²SCAN", "program": "dft", "energy_above_hull_meV_per_atom": 32, "magnetic_order": "ferromagnetic"}, "notes_on_the_results": {"notes": ["By Löwdin's projections, B's p orbital along the axis of Vzz holds 0.89 electrons, and the two across it 0.89 each on average. These counts move charge from anions to cations, so they compare only between sites with like neighbours, and to about 0.03 electron. In our tests an imbalance of under 0.2 electron followed the gradient poorly.", "At Nb and Mn, a coarser mesh of k-points may change the gradient by up to a quarter, or by 0.04 × 10²¹ V/m² where it is small."]}, "run_times": {"this_property": ["r²SCAN single point with electric field gradients (6 atoms, 9,477 k-points, spin-polarised): 26 s on 16 vCPUs (AMD EPYC).", "r²SCAN single point with electric field gradients (6 atoms, 4,410 k-points, spin-polarised): 51 s on 4 vCPUs (AMD EPYC).", "r²SCAN single point (6 atoms, 2,048 k-points, spin-polarised): 26 s on 4 vCPUs (AMD EPYC).", "Together these used 12 vCPU-minutes."]}}